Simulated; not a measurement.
{"formula": "Rb2Pu2ZrTe6", "space_group": "C2/m", "property": "magnetic ordering temperature, exchange couplings and magnons", "method": {"name": "r²SCAN+rVV10 fit to collinear orders' energies, with a classical Monte Carlo", "program": "The DFT code and UppASD 6.0.2", "known_error": "Our tests had too few crystals with such spins to give its error."}, "notes": ["These values belong to the calculated collinear order, which may well not be the real one, and another order would have others.", "The couplings are from the energies of collinear orders, with the relaxed crystal held. 16 runs were made, in cells of up to 22 atoms. The k-meshes have 24 to 48 points. The order's distortion, which is averaged out of the structure, is left out of these runs too. It lowers the calculated order, so the model can understate that order's stability and its ordering temperature.", "The Curie–Weiss temperature is much rougher than an ordering temperature, and can have the wrong sign where couplings compete.", "With the same couplings, quantum spins S would have mean-field and Curie–Weiss temperatures (S + 1)/S times as large as these classical ones.", "The remaining notes are on the crystal's structure and ground state.", "A partly filled 5f shell has several states in r²SCAN, and a calculation can end in one that is up to 0.1 eV per atom above the lowest, with another gap and another ranking of the magnetic orders.", "With moments on an open 5f shell, the gap in r²SCAN+rVV10 was typically one to two thirds of HSE06's in our tests, both without spin–orbit coupling, which may narrow them.", "r²SCAN+rVV10 can choose the wrong magnetic order, or give one to a crystal that really has none."], "caution": "Some of these results are doubtful; see the notes after them.", "values": {"neel_temperature_K": null}, "structure": {"cell": {"a": 7.712, "b": 13.152, "c": 8.944, "beta": 107.36}, "sites": [["Rb", "4g", 0, 0.1726, 0], ["Pu", "4h", 0, 0.3321, 0.5], ["Zr", "2c", 0, 0, 0.5], ["Te", "4i", 0.2457, 0, 0.3025], ["Te", "8j", 0.2287, 0.1554, 0.7003]], "relaxed_in": "r²SCAN+rVV10", "starting_structure": "a calculated one from the Alexandria database"}, "ground_state": {"method": "r²SCAN+rVV10", "program": "dft", "energy_above_hull_meV_per_atom": 30, "magnetic_order": "antiferromagnetic"}, "notes_on_the_results": {"notes": ["The fit is too poor for any of the figures below to be given as a value. Such a misfit comes from couplings of more than two spins, from orbitals that are filled differently in different orders, or from longer couplings than could be fitted.", "They are fitted to E = −Σ J e·e over pairs of unit vectors, so a positive J favours parallel spins. There are 7 couplings, out to 8.9 Å, which take in those of longer bonds. Of the couplings, 6 are too small to tell from none, and taken as none. The fit has no separate term for one bond within that reach, at 8.89 Å, so its coupling is either missing or taken in by others. The fit misses the energies by 3.2 meV per spin, where those energies span 14 meV per spin. The spins are Pu 5.0 μB, by the orders' net moments. Spin–orbit coupling is left out, and the functional describes the f moments of Pu badly, so what follows may be far from the truth.", "The chief couplings in meV, each with the first atom's number of such neighbours and how their spins lie: Pu–Pu +1.58 (4 at 7.62 Å, half opposed).", "All of one atom's couplings add up to: Pu 0.00 meV. In such a sum each counts as positive where it favours this order. In the model, parallel spins lie 3.2 meV per spin below this order, with the structure held.", "Cooled in UppASD, the model ends in a spiral or canted state, 3.2 meV per spin below this order. In that state the Pu–Pu pairs at 7.62 Å that are opposed in this order have a mean cosine of +1.00. The gain is under twice what the fit misses its own energies by, so it doesn't show which state is really lower.", "In a classical Monte Carlo (UppASD) the cooled state orders at 11 K, against 24 K in mean field. That state isn't the collinear order that was calculated. In one direction its order has next to no stiffness, since its layers or chains are hardly coupled or since couplings cancel, and a lone layer or chain of such spins never quite orders. So the Monte Carlo's figure is only an estimate: the temperature at which the order spreads across the finite sample that was simulated, or across one of its layers. Whether and where the real crystal orders would depend on its anisotropy and on quantum fluctuations, which are left out. The Curie–Weiss temperature is +24 K for these classical spins.", "The remaining notes are on the crystal's structure and ground state.", "The ground state's moments on plutonium are the spins alone, without the orbital moments that spin–orbit coupling brings. The real moments on plutonium, and their order, may be quite different, or they may vanish.", "In its magnetic order, a distortion strains the crystal by up to 0.4%, which is averaged out in the structure that is given.", "The ground state's band edges weren't searched for again with spin–orbit coupling, so its gap with that may be too wide."]}, "run_times": {"this_property": ["r²SCAN+rVV10 single point, 16 runs (spin-polarised): from 79 s (11 atoms, 48 k-points) to 24 min (22 atoms, 30 k-points) on 16 vCPUs, summing to 2.1 h.", "UppASD, classical Heisenberg Monte Carlo temperature scan with the model's ground state (4 spins and 8 couplings per cell, supercells of some thousands of spins): 48 s on 16 vCPUs (Intel Xeon).", "Together these used 34 vCPU-hours."]}}